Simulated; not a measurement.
{"material": "amorphous In₀.₆Sc₀.₄O₁.₅ on GaN", "family": "amorphous insulators on GaN and silicon carbide", "design": {"channel": "GaN", "host": "In", "guest": "Sc", "share": 0.4, "nitrogen": 0}, "what": "one periodic stack of amorphous In₀.₆Sc₀.₄O₁.₅ and GaN(0001), with two interfaces", "formula": "Ga120In29Sc19H18N120O81", "method": "Quenched from the melt with the learned potential PET-MAD, and partly relaxed in r²SCAN with the channel's inner planes held. The barriers use this stack's line-up, HSE06 edges for the channel, and dielectric-dependent PBE0 edges for the vibrating glass. The channel is two mirrored halves, whose backs are capped with hydrogen and face each other across a gap.", "check_against_measurements": {"summary": "Barriers for holes were compared with 18 photoemission values from three groups, mostly of simple oxides on GaN. A change of insulator within one group's values was 0.63 eV off, against 1.03 eV for predicting no change, but among the metal oxides alone it was hardly better than predicting no change. Barriers for electrons failed the same check (1.6 eV off, no better than no change), and oxynitrides, the interface's own dipole and the other properties are unchecked.", "properties": {"barrier for holes": {"bar": "missed, with an error in a change of 0.63 eV, where 0.5 was allowed and predicting no change gives 1.03", "least_change_taken_as_resolved": "0.65 eV"}}, "failed": {"barrier for electrons": "an error in a change of 1.63 eV, against a bar of 0.50 and 1.60 for predicting no change"}}, "known_limit": "Against 12 measured cases on GaN and SiC, ten of this method's conduction edges were within about 0.8 eV, as often high as low. MgO's was about 3 eV too low, and that of an oxide of Al and Ti 1.5 eV too high. So a change in the barrier for electrons between insulators was no better than predicting none.", "caveats": ["By our own rule, a cell is partly crystallised if its cations' strongest Bragg peak is over half a perfect crystal's. Glassy ones have 0.15 to 0.4 of it, and some lie between.", "The hybrid's gaps of these glasses can miss those of real films by about 2 eV either way. Silica's is 9.9 eV against a measured 8.9 (Afanas'ev and Stesmans, 2000), and MgO's barriers on GaN are 2.3 eV for holes and 0.1 for electrons, against a measured 1.2 and 2.8 (Supardan and colleagues, 2019)."], "quench_ps": 13.8, "partly_crystallised": false, "strongest_bragg_peak_of_the_cations": 0.304, "barriers_ev": {"electrons": -0.603, "holes": 1.075}, "r2scan_gap_at_one_k_point_ev": 2.082, "largest_force_left_ev_angstrom": 0.079, "structure_from_learned_potential": {"lattice_angstrom": [[9.567, 5.524, 0.0], [-9.567, 5.524, 0.0], [0.0, 0.0, 47.131]], "sites_fractional": [["Ga", 0.9972, 0.5016, 0.5948], ["Ga", 0.1635, 0.8341, 0.5961], ["Ga", 0.9979, 0.0007, 0.5945], ["Ga", 0.1625, 0.3334, 0.5957], ["Ga", 0.331, 0.67, 0.5965], ["Ga", 0.3291, 0.1681, 0.5967], ["Ga", 0.4951, 0.5014, 0.5962], ["Ga", 0.6604, 0.8303, 0.5944], ["Ga", 0.4943, 0.0004, 0.5949], ["Ga", 0.6614, 0.3371, 0.5933], ["Ga", 0.8288, 0.6668, 0.5954], ["Ga", 0.8281, 0.169, 0.5957], ["N", 0.1654, 0.669, 0.5819], ["N", 0.3281, 0.0015, 0.582], ["N", 0.1631, 0.1678, 0.5815], ["N", 0.3297, 0.5027, 0.5823], ["N", 0.4962, 0.8346, 0.5816], ["N", 0.4926, 0.3346, 0.5815], ["N", 0.6622, 0.6652, 0.5814], ["N", 0.8289, 0.0012, 0.5824], ["N", 0.6623, 0.1681, 0.5818], ["N", 0.8312, 0.5012, 0.5811], ["N", 0.9968, 0.8328, 0.5819], ["N", 0.9951, 0.3328, 0.5821], ["Ga", 0.1671, 0.6674, 0.5406], ["Ga", 0.3323, 0.0003, 0.5406], ["Ga", 0.1667, 0.1671, 0.5404], ["Ga", 0.3331, 0.5006, 0.5408], ["Ga", 0.499, 0.8331, 0.5403], ["Ga", 0.4982, 0.3334, 0.5403], ["Ga", 0.666, 0.6659, 0.5403], ["Ga", 0.8329, 0.0003, 0.5406], ["Ga", 0.6662, 0.1666, 0.5403], ["Ga", 0.8335, 0.5005, 0.54], ["Ga", 0.9998, 0.833, 0.5405], ["Ga", 0.9995, 0.3332, 0.5405], ["N", 0.0, 0.5, 0.5266], ["N", 0.1667, 0.8333, 0.5266], ["N", 0.0, 0.0, 0.5266], ["N", 0.1667, 0.3333, 0.5266], ["N", 0.3333, 0.6667, 0.5266], ["N", 0.3333, 0.1667, 0.5266], ["N", 0.5, 0.5, 0.5266], ["N", 0.6667, 0.8333, 0.5266], ["N", 0.5, 0.0, 0.5266], ["N", 0.6667, 0.3333, 0.5266], ["N", 0.8333, 0.6667, 0.5266], ["N", 0.8333, 0.1667, 0.5266], ["Ga", 0.0, 0.5, 0.4851], ["Ga", 0.1667, 0.8333, 0.4851], ["Ga", 0.0, 0.0, 0.4851], ["Ga", 0.1667, 0.3333, 0.4851], ["Ga", 0.3333, 0.6667, 0.4851], ["Ga", 0.3333, 0.1667, 0.4851], ["Ga", 0.5, 0.5, 0.4851], ["Ga", 0.6667, 0.8333, 0.4851], ["Ga", 0.5, 0.0, 0.4851], ["Ga", 0.6667, 0.3333, 0.4851], ["Ga", 0.8333, 0.6667, 0.4851], ["Ga", 0.8333, 0.1667, 0.4851], ["N", 0.1667, 0.6667, 0.4715], ["N", 0.3333, 1.0, 0.4715], ["N", 0.1667, 0.1667, 0.4715], ["N", 0.3333, 0.5, 0.4715], ["N", 0.5, 0.8333, 0.4715], ["N", 0.5, 0.3333, 0.4715], ["N", 0.6667, 0.6667, 0.4715], ["N", 0.8333, 1.0, 0.4715], ["N", 0.6667, 0.1667, 0.4715], ["N", 0.8333, 0.5, 0.4715], ["N", 0.0, 0.8333, 0.4715], ["N", 1.0, 0.3333, 0.4715], ["Ga", 0.1667, 0.6667, 0.43], ["Ga", 0.3333, 1.0, 0.43], ["Ga", 0.1667, 0.1667, 0.43], ["Ga", 0.3333, 0.5, 0.43], ["Ga", 0.5, 0.8333, 0.43], ["Ga", 0.5, 0.3333, 0.43], ["Ga", 0.6667, 0.6667, 0.43], ["Ga", 0.8333, 1.0, 0.43], ["Ga", 0.6667, 0.1667, 0.43], ["Ga", 0.8333, 0.5, 0.43], ["Ga", 0.0, 0.8333, 0.43], ["Ga", 1.0, 0.3333, 0.43], ["N", 0.0, 0.5, 0.4164], ["N", 0.1667, 0.8333, 0.4164], ["N", 0.0, 0.0, 0.4164], ["N", 0.1667, 0.3333, 0.4164], ["N", 0.3333, 0.6667, 0.4164], ["N", 0.3333, 0.1667, 0.4164], ["N", 0.5, 0.5, 0.4164], ["N", 0.6667, 0.8333, 0.4164], ["N", 0.5, 0.0, 0.4164], ["N", 0.6667, 0.3333, 0.4164], ["N", 0.8333, 0.6667, 0.4164], ["N", 0.8333, 0.1667, 0.4164], ["Ga", 0.0, 0.5, 0.3749], ["Ga", 0.1667, 0.8333, 0.3749], ["Ga", 0.0, 0.0, 0.3749], ["Ga", 0.1667, 0.3333, 0.3749], ["Ga", 0.3333, 0.6667, 0.3749], ["Ga", 0.3333, 0.1667, 0.3749], ["Ga", 0.5, 0.5, 0.3749], ["Ga", 0.6667, 0.8333, 0.3749], ["Ga", 0.5, 0.0, 0.3749], ["Ga", 0.6667, 0.3333, 0.3749], ["Ga", 0.8333, 0.6667, 0.3749], ["Ga", 0.8333, 0.1667, 0.3749], ["N", 0.1667, 0.6667, 0.3613], ["N", 0.3333, 1.0, 0.3613], ["N", 0.1667, 0.1667, 0.3613], ["N", 0.3333, 0.5, 0.3613], ["N", 0.5, 0.8333, 0.3613], ["N", 0.5, 0.3333, 0.3613], ["N", 0.6667, 0.6667, 0.3613], ["N", 0.8333, 1.0, 0.3613], ["N", 0.6667, 0.1667, 0.3613], ["N", 0.8333, 0.5, 0.3613], ["N", 0.0, 0.8333, 0.3613], ["N", 1.0, 0.3333, 0.3613], ["H", 0.3333, 1.0, 0.3397], ["H", 0.1667, 0.1667, 0.3397], ["H", 0.3333, 0.5, 0.3397], ["H", 0.5, 0.8333, 0.3397], ["H", 0.6667, 0.6667, 0.3397], ["H", 0.6667, 0.1667, 0.3397], ["H", 0.8333, 0.5, 0.3397], ["H", 0.0, 0.8333, 0.3397], ["H", 1.0, 0.3333, 0.3397], ["Ga", 0.0046, 0.502, 0.0008], ["Ga", 0.1725, 0.8348, 0.0012], ["Ga", 0.0041, 0.0056, 0.0018], ["Ga", 0.1721, 0.334, 0.0001], ["Ga", 0.3389, 0.6704, 0.0011], ["Ga", 0.3384, 0.1683, 0.9993], ["Ga", 0.5063, 0.5026, 0.9989], ["Ga", 0.6705, 0.8312, 1.0], ["Ga", 0.5074, 0.0024, 0.9997], ["Ga", 0.672, 0.336, 0.9986], ["Ga", 0.8356, 0.6678, 0.0006], ["Ga", 0.8366, 0.167, 0.9978], ["N", 0.1694, 0.6672, 0.0144], ["N", 0.3404, 0.0027, 0.0133], ["N", 0.1739, 0.1698, 0.0141], ["N", 0.3387, 0.5017, 0.0131], ["N", 0.5054, 0.837, 0.0139], ["N", 0.5057, 0.3347, 0.0131], ["N", 0.6696, 0.6654, 0.0144], ["N", 0.8356, 0.0035, 0.0136], ["N", 0.6725, 0.17, 0.0125], ["N", 0.8366, 0.5006, 0.0134], ["N", 0.0036, 0.8358, 0.0135], ["N", 0.0028, 0.332, 0.0129], ["Ga", 0.1669, 0.6666, 0.0554], ["Ga", 0.3348, 0.001, 0.0548], ["Ga", 0.1683, 0.1675, 0.0552], ["Ga", 0.3344, 0.5001, 0.0547], ["Ga", 0.501, 0.8342, 0.055], ["Ga", 0.5011, 0.3338, 0.0545], ["Ga", 0.6666, 0.6662, 0.0552], ["Ga", 0.8332, 0.0008, 0.0549], ["Ga", 0.6678, 0.1674, 0.0544], ["Ga", 0.8333, 0.4997, 0.0549], ["Ga", 0.0002, 0.8334, 0.0551], ["Ga", 1.0, 0.3324, 0.0546], ["N", 0.0, 0.5, 0.0687], ["N", 0.1667, 0.8333, 0.0687], ["N", 0.0, 0.0, 0.0687], ["N", 0.1667, 0.3333, 0.0687], ["N", 0.3333, 0.6667, 0.0687], ["N", 0.3333, 0.1667, 0.0687], ["N", 0.5, 0.5, 0.0687], ["N", 0.6667, 0.8333, 0.0687], ["N", 0.5, 0.0, 0.0687], ["N", 0.6667, 0.3333, 0.0687], ["N", 0.8333, 0.6667, 0.0687], ["N", 0.8333, 0.1667, 0.0687], ["Ga", 0.0, 0.5, 0.1102], ["Ga", 0.1667, 0.8333, 0.1102], ["Ga", 0.0, 0.0, 0.1102], ["Ga", 0.1667, 0.3333, 0.1102], ["Ga", 0.3333, 0.6667, 0.1102], ["Ga", 0.3333, 0.1667, 0.1102], ["Ga", 0.5, 0.5, 0.1102], ["Ga", 0.6667, 0.8333, 0.1102], ["Ga", 0.5, 0.0, 0.1102], ["Ga", 0.6667, 0.3333, 0.1102], ["Ga", 0.8333, 0.6667, 0.1102], ["Ga", 0.8333, 0.1667, 0.1102], ["N", 0.1667, 0.6667, 0.1238], ["N", 0.3333, 1.0, 0.1238], ["N", 0.1667, 0.1667, 0.1238], ["N", 0.3333, 0.5, 0.1238], ["N", 0.5, 0.8333, 0.1238], ["N", 0.5, 0.3333, 0.1238], ["N", 0.6667, 0.6667, 0.1238], ["N", 0.8333, 1.0, 0.1238], ["N", 0.6667, 0.1667, 0.1238], ["N", 0.8333, 0.5, 0.1238], ["N", 0.0, 0.8333, 0.1238], ["N", 1.0, 0.3333, 0.1238], ["Ga", 0.1667, 0.6667, 0.1653], ["Ga", 0.3333, 1.0, 0.1653], ["Ga", 0.1667, 0.1667, 0.1653], ["Ga", 0.3333, 0.5, 0.1653], ["Ga", 0.5, 0.8333, 0.1653], ["Ga", 0.5, 0.3333, 0.1653], ["Ga", 0.6667, 0.6667, 0.1653], ["Ga", 0.8333, 1.0, 0.1653], ["Ga", 0.6667, 0.1667, 0.1653], ["Ga", 0.8333, 0.5, 0.1653], ["Ga", 0.0, 0.8333, 0.1653], ["Ga", 1.0, 0.3333, 0.1653], ["N", 0.0, 0.5, 0.1789], ["N", 0.1667, 0.8333, 0.1789], ["N", 0.0, 0.0, 0.1789], ["N", 0.1667, 0.3333, 0.1789], ["N", 0.3333, 0.6667, 0.1789], ["N", 0.3333, 0.1667, 0.1789], ["N", 0.5, 0.5, 0.1789], ["N", 0.6667, 0.8333, 0.1789], ["N", 0.5, 0.0, 0.1789], ["N", 0.6667, 0.3333, 0.1789], ["N", 0.8333, 0.6667, 0.1789], ["N", 0.8333, 0.1667, 0.1789], ["Ga", 0.0, 0.5, 0.2204], ["Ga", 0.1667, 0.8333, 0.2204], ["Ga", 0.0, 0.0, 0.2204], ["Ga", 0.1667, 0.3333, 0.2204], ["Ga", 0.3333, 0.6667, 0.2204], ["Ga", 0.3333, 0.1667, 0.2204], ["Ga", 0.5, 0.5, 0.2204], ["Ga", 0.6667, 0.8333, 0.2204], ["Ga", 0.5, 0.0, 0.2204], ["Ga", 0.6667, 0.3333, 0.2204], ["Ga", 0.8333, 0.6667, 0.2204], ["Ga", 0.8333, 0.1667, 0.2204], ["N", 0.1667, 0.6667, 0.234], ["N", 0.3333, 1.0, 0.234], ["N", 0.1667, 0.1667, 0.234], ["N", 0.3333, 0.5, 0.234], ["N", 0.5, 0.8333, 0.234], ["N", 0.5, 0.3333, 0.234], ["N", 0.6667, 0.6667, 0.234], ["N", 0.8333, 1.0, 0.234], ["N", 0.6667, 0.1667, 0.234], ["N", 0.8333, 0.5, 0.234], ["N", 0.0, 0.8333, 0.234], ["N", 1.0, 0.3333, 0.234], ["H", 0.3333, 1.0, 0.2556], ["H", 0.1667, 0.1667, 0.2556], ["H", 0.3333, 0.5, 0.2556], ["H", 0.5, 0.8333, 0.2556], ["H", 0.6667, 0.6667, 0.2556], ["H", 0.6667, 0.1667, 0.2556], ["H", 0.8333, 0.5, 0.2556], ["H", 0.0, 0.8333, 0.2556], ["H", 1.0, 0.3333, 0.2556], ["Sc", 0.5019, 0.6835, 0.6624], ["O", 0.5439, 0.009, 0.847], ["Sc", 0.7315, 0.48, 0.8734], ["O", 0.0947, 0.6114, 0.812], ["Sc", 0.0148, 0.5912, 0.7709], ["O", 0.3284, 0.5176, 0.6817], ["O", 0.9211, 0.6846, 0.7922], ["O", 0.3839, 0.0082, 0.9074], ["O", 0.1462, 0.2047, 0.8496], ["O", 0.088, 0.1921, 0.7516], ["O", 0.8325, 0.1658, 0.9567], ["O", 0.9883, 0.9933, 0.6338], ["In", 0.1968, 0.5738, 0.7214], ["O", 0.3815, 0.4683, 0.8627], ["O", 0.1614, 0.1662, 0.6875], ["In", 0.4892, 0.6453, 0.8896], ["Sc", 0.1428, 0.8234, 0.7181], ["In", 0.5056, 0.1739, 0.935], ["O", 0.8274, 0.9906, 0.6959], ["In", 0.3518, 0.3362, 0.9347], ["O", 0.1627, 0.834, 0.6359], ["O", 0.6587, 0.7993, 0.7956], ["O", 0.1114, 0.4637, 0.855], ["O", 0.1868, 0.1913, 0.9059], ["O", 0.4825, 0.3516, 0.6872], ["In", 0.0082, 0.8468, 0.9454], ["O", 0.6407, 0.3377, 0.632], ["In", 0.3398, 0.8422, 0.9381], ["O", 0.0391, 0.3923, 0.6969], ["O", 0.6902, 0.3408, 0.958], ["O", 0.0223, 0.9298, 0.8494], ["O", 0.8513, 0.9926, 0.9106], ["In", 0.9325, 0.4046, 0.8288], ["In", 0.4135, 0.1696, 0.7114], ["O", 0.5229, 0.0097, 0.959], ["O", 0.81, 0.4777, 0.679], ["In", 0.0525, 0.6822, 0.8869], ["O", 0.9986, 0.8173, 0.685], ["O", 0.007, 0.4906, 0.9616], ["O", 0.2016, 0.9306, 0.7945], ["In", 0.5436, 0.5033, 0.7225], ["O", 0.4949, 0.5078, 0.636], ["O", 0.4835, 0.0043, 0.634], ["O", 0.5158, 0.8567, 0.683], ["In", 0.55, 0.1851, 0.8315], ["O", 0.1778, 0.8425, 0.9621], ["O", 0.6062, 0.1615, 0.6966], ["In", 0.0122, 0.1955, 0.7096], ["O", 0.4363, 0.7348, 0.8546], ["O", 0.3249, 0.4894, 0.9132], ["O", 0.313, 0.4528, 0.8038], ["In", 0.0132, 0.1598, 0.9334], ["O", 0.2214, 0.7463, 0.7487], ["In", 0.3669, 0.3359, 0.8312], ["O", 0.5314, 0.9279, 0.7459], ["O", 0.289, 0.0191, 0.7416], ["In", 0.8236, 0.7861, 0.7785], ["O", 0.338, 0.6848, 0.6363], ["Sc", 0.3653, 0.9295, 0.7734], ["Sc", 0.6439, 0.0126, 0.7129], ["In", 0.9826, 0.6551, 0.6583], ["O", 0.6843, 0.6465, 0.8948], ["O", 0.0067, 0.5107, 0.6338], ["O", 0.2935, 0.9771, 0.6869], ["O", 0.3723, 0.1663, 0.8518], ["Sc", 0.9282, 0.2618, 0.7702], ["Sc", 0.5911, 0.8728, 0.8283], ["O", 0.6775, 0.8127, 0.9626], ["In", 0.8505, 0.8493, 0.8804], ["O", 0.3843, 0.5725, 0.739], ["O", 0.5218, 0.491, 0.9601], ["O", 0.1778, 0.3322, 0.9605], ["O", 0.6853, 0.7099, 0.7428], ["In", 0.154, 0.4962, 0.658], ["O", 0.9042, 0.6307, 0.8556], ["In", 0.2642, 0.385, 0.7629], ["Sc", 0.8355, 0.4015, 0.7143], ["Sc", 0.9604, 0.0668, 0.8292], ["O", 0.179, 0.6891, 0.6854], ["O", 0.4066, 0.7863, 0.7984], ["O", 0.9244, 0.2187, 0.8119], ["Sc", 0.129, 0.0237, 0.7654], ["O", 0.1609, 0.3394, 0.6345], ["O", 0.9725, 0.9879, 0.7927], ["In", 0.1493, 0.0023, 0.6596], ["O", 0.9933, 0.8699, 0.7405], ["In", 0.5129, 0.7479, 0.7637], ["O", 0.6736, 0.4083, 0.7344], ["O", 0.7442, 0.3329, 0.851], ["In", 0.679, 0.9539, 0.9362], ["O", 0.8441, 0.3871, 0.7823], ["O", 0.2108, 0.8388, 0.8588], ["O", 0.8433, 0.6648, 0.9612], ["In", 0.6411, 0.1807, 0.6533], ["O", 0.4123, 0.326, 0.7491], ["O", 0.6529, 0.8182, 0.6336], ["Sc", 0.1946, 0.0577, 0.8732], ["O", 0.561, 0.3769, 0.8142], ["O", 0.8055, 0.1574, 0.6362], ["In", 0.1857, 0.5159, 0.9386], ["In", 0.8305, 0.8007, 0.7085], ["O", 0.8295, 0.1944, 0.7317], ["O", 0.6476, 0.6453, 0.6864], ["In", 0.616, 0.3341, 0.7746], ["Sc", 0.8698, 0.3617, 0.9352], ["O", 0.3357, 0.681, 0.9626], ["Sc", 0.6593, 0.4967, 0.6577], ["O", 0.5091, 0.8367, 0.9082], ["O", 0.0265, 0.8523, 0.9026], ["O", 0.5427, 0.3538, 0.9111], ["Sc", 0.3482, 0.8553, 0.6617], ["O", 0.8411, 0.4982, 0.9092], ["O", 0.3097, 0.1682, 0.6355], ["O", 0.3522, 0.1771, 0.9601], ["O", 0.0218, 0.34, 0.9127], ["O", 0.523, 0.1255, 0.788], ["In", 0.8179, 0.9875, 0.6513], ["In", 0.2731, 0.6002, 0.8252], ["Sc", 0.4005, 0.8896, 0.875], ["Sc", 0.0689, 0.7932, 0.8243], ["O", 0.7727, 0.9259, 0.8483], ["O", 0.0994, 0.4461, 0.7599], ["O", 0.9771, 0.5878, 0.7286], ["Sc", 0.6855, 0.5259, 0.9358], ["In", 0.3154, 0.3334, 0.6604], ["O", 0.2054, 0.6798, 0.9099], ["Sc", 0.1808, 0.359, 0.8791], ["O", 0.8168, 0.6475, 0.634], ["O", 0.0159, 0.0176, 0.9629]]}, "structure_after_r2scan": {"lattice_angstrom": [[9.567, 5.524, 0.0], [-9.567, 5.524, 0.0], [0.0, 0.0, 47.131]], "sites_fractional": [["Ga", 0.9985, 0.5007, 0.5953], ["Ga", 0.1649, 0.8333, 0.596], ["Ga", 0.9992, 0.0007, 0.5946], ["Ga", 0.1633, 0.333, 0.5957], ["Ga", 0.3321, 0.6698, 0.5968], ["Ga", 0.33, 0.1674, 0.5963], ["Ga", 0.4972, 0.5016, 0.5956], ["Ga", 0.662, 0.83, 0.5943], ["Ga", 0.495, 0.9997, 0.595], ["Ga", 0.6627, 0.3365, 0.5934], ["Ga", 0.8302, 0.6664, 0.5953], ["Ga", 0.8295, 0.168, 0.5952], ["N", 0.1663, 0.6682, 0.582], ["N", 0.3292, 0.0009, 0.5819], ["N", 0.1642, 0.1677, 0.5816], ["N", 0.3307, 0.5026, 0.5824], ["N", 0.4972, 0.8343, 0.5817], ["N", 0.494, 0.3341, 0.5814], ["N", 0.6642, 0.6654, 0.5812], ["N", 0.8305, 0.0004, 0.5822], ["N", 0.663, 0.1673, 0.5818], ["N", 0.8329, 0.5008, 0.5813], ["N", 0.9984, 0.833, 0.582], ["N", 0.9965, 0.3328, 0.582], ["Ga", 0.1672, 0.6672, 0.5406], ["Ga", 0.3325, 0.0003, 0.5405], ["Ga", 0.1668, 0.1672, 0.5404], ["Ga", 0.3331, 0.5007, 0.5408], ["Ga", 0.4991, 0.8331, 0.5404], ["Ga", 0.4984, 0.3333, 0.5402], ["Ga", 0.6664, 0.666, 0.5401], ["Ga", 0.8331, 0.0002, 0.5404], ["Ga", 0.6661, 0.1665, 0.5402], ["Ga", 0.8338, 0.5005, 0.5401], ["Ga", 0.0, 0.833, 0.5405], ["Ga", 0.9998, 0.3334, 0.5405], ["N", 0.0, 0.5, 0.5266], ["N", 0.1667, 0.8333, 0.5266], ["N", 0.0, 0.0, 0.5266], ["N", 0.1667, 0.3333, 0.5266], ["N", 0.3333, 0.6667, 0.5266], ["N", 0.3333, 0.1667, 0.5266], ["N", 0.5, 0.5, 0.5266], ["N", 0.6667, 0.8333, 0.5266], ["N", 0.5, 0.0, 0.5266], ["N", 0.6667, 0.3333, 0.5266], ["N", 0.8333, 0.6667, 0.5266], ["N", 0.8333, 0.1667, 0.5266], ["Ga", 0.0, 0.5, 0.4851], ["Ga", 0.1667, 0.8333, 0.4851], ["Ga", 0.0, 0.0, 0.4851], ["Ga", 0.1667, 0.3333, 0.4851], ["Ga", 0.3333, 0.6667, 0.4851], ["Ga", 0.3333, 0.1667, 0.4851], ["Ga", 0.5, 0.5, 0.4851], ["Ga", 0.6667, 0.8333, 0.4851], ["Ga", 0.5, 0.0, 0.4851], ["Ga", 0.6667, 0.3333, 0.4851], ["Ga", 0.8333, 0.6667, 0.4851], ["Ga", 0.8333, 0.1667, 0.4851], ["N", 0.1667, 0.6667, 0.4715], ["N", 0.3333, 1.0, 0.4715], ["N", 0.1667, 0.1667, 0.4715], ["N", 0.3333, 0.5, 0.4715], ["N", 0.5, 0.8333, 0.4715], ["N", 0.5, 0.3333, 0.4715], ["N", 0.6667, 0.6667, 0.4715], ["N", 0.8333, 1.0, 0.4715], ["N", 0.6667, 0.1667, 0.4715], ["N", 0.8333, 0.5, 0.4715], ["N", 0.0, 0.8333, 0.4715], ["N", 1.0, 0.3333, 0.4715], ["Ga", 0.1667, 0.6667, 0.43], ["Ga", 0.3333, 1.0, 0.43], ["Ga", 0.1667, 0.1667, 0.43], ["Ga", 0.3333, 0.5, 0.43], ["Ga", 0.5, 0.8333, 0.43], ["Ga", 0.5, 0.3333, 0.43], ["Ga", 0.6667, 0.6667, 0.43], ["Ga", 0.8333, 1.0, 0.43], ["Ga", 0.6667, 0.1667, 0.43], ["Ga", 0.8333, 0.5, 0.43], ["Ga", 0.0, 0.8333, 0.43], ["Ga", 1.0, 0.3333, 0.43], ["N", 0.0, 0.5, 0.4164], ["N", 0.1667, 0.8333, 0.4164], ["N", 0.0, 0.0, 0.4164], ["N", 0.1667, 0.3333, 0.4164], ["N", 0.3333, 0.6667, 0.4164], ["N", 0.3333, 0.1667, 0.4164], ["N", 0.5, 0.5, 0.4164], ["N", 0.6667, 0.8333, 0.4164], ["N", 0.5, 0.0, 0.4164], ["N", 0.6667, 0.3333, 0.4164], ["N", 0.8333, 0.6667, 0.4164], ["N", 0.8333, 0.1667, 0.4164], ["Ga", 0.0, 0.5, 0.3749], ["Ga", 0.1667, 0.8333, 0.3749], ["Ga", 0.0, 0.0, 0.3749], ["Ga", 0.1667, 0.3333, 0.3749], ["Ga", 0.3333, 0.6667, 0.3749], ["Ga", 0.3333, 0.1667, 0.3749], ["Ga", 0.5, 0.5, 0.3749], ["Ga", 0.6667, 0.8333, 0.3749], ["Ga", 0.5, 0.0, 0.3749], ["Ga", 0.6667, 0.3333, 0.3749], ["Ga", 0.8333, 0.6667, 0.3749], ["Ga", 0.8333, 0.1667, 0.3749], ["N", 0.1667, 0.6667, 0.3613], ["N", 0.3333, 1.0, 0.3613], ["N", 0.1667, 0.1667, 0.3613], ["N", 0.3333, 0.5, 0.3613], ["N", 0.5, 0.8333, 0.3613], ["N", 0.5, 0.3333, 0.3613], ["N", 0.6667, 0.6667, 0.3613], ["N", 0.8333, 1.0, 0.3613], ["N", 0.6667, 0.1667, 0.3613], ["N", 0.8333, 0.5, 0.3613], ["N", 0.0, 0.8333, 0.3613], ["N", 1.0, 0.3333, 0.3613], ["H", 0.3333, 1.0, 0.3397], ["H", 0.1667, 0.1667, 0.3397], ["H", 0.3333, 0.5, 0.3397], ["H", 0.5, 0.8333, 0.3397], ["H", 0.6667, 0.6667, 0.3397], ["H", 0.6667, 0.1667, 0.3397], ["H", 0.8333, 0.5, 0.3397], ["H", 0.0, 0.8333, 0.3397], ["H", 1.0, 0.3333, 0.3397], ["Ga", 0.0028, 0.5001, 0.001], ["Ga", 0.1705, 0.833, 0.0013], ["Ga", 0.0023, 0.0036, 0.0017], ["Ga", 0.1697, 0.3317, 0.0001], ["Ga", 0.3371, 0.6681, 0.001], ["Ga", 0.3368, 0.1666, 0.9992], ["Ga", 0.5038, 0.5, 0.9989], ["Ga", 0.6692, 0.8291, 0.9999], ["Ga", 0.5057, 0.0004, 0.9997], ["Ga", 0.6698, 0.3334, 0.9988], ["Ga", 0.8334, 0.6648, 0.0009], ["Ga", 0.8344, 0.1649, 0.998], ["N", 0.1681, 0.6658, 0.0145], ["N", 0.339, 0.0011, 0.0132], ["N", 0.1723, 0.1677, 0.014], ["N", 0.3369, 0.4996, 0.0131], ["N", 0.5039, 0.8349, 0.0137], ["N", 0.504, 0.3328, 0.0131], ["N", 0.6676, 0.663, 0.0143], ["N", 0.8341, 0.0014, 0.0136], ["N", 0.6705, 0.1679, 0.0126], ["N", 0.8348, 0.4982, 0.0135], ["N", 0.0017, 0.8337, 0.0135], ["N", 0.001, 0.3301, 0.0131], ["Ga", 0.1667, 0.6664, 0.0555], ["Ga", 0.3347, 0.0008, 0.0548], ["Ga", 0.168, 0.1673, 0.0552], ["Ga", 0.3342, 0.4998, 0.0547], ["Ga", 0.5008, 0.834, 0.055], ["Ga", 0.5008, 0.3336, 0.0545], ["Ga", 0.6663, 0.6659, 0.0552], ["Ga", 0.8329, 0.0006, 0.0549], ["Ga", 0.6675, 0.1671, 0.0545], ["Ga", 0.833, 0.4994, 0.055], ["Ga", 0.9999, 0.8332, 0.0551], ["Ga", 0.9997, 0.3321, 0.0547], ["N", 0.0, 0.5, 0.0687], ["N", 0.1667, 0.8333, 0.0687], ["N", 0.0, 0.0, 0.0687], ["N", 0.1667, 0.3333, 0.0687], ["N", 0.3333, 0.6667, 0.0687], ["N", 0.3333, 0.1667, 0.0687], ["N", 0.5, 0.5, 0.0687], ["N", 0.6667, 0.8333, 0.0687], ["N", 0.5, 0.0, 0.0687], ["N", 0.6667, 0.3333, 0.0687], ["N", 0.8333, 0.6667, 0.0687], ["N", 0.8333, 0.1667, 0.0687], ["Ga", 0.0, 0.5, 0.1102], ["Ga", 0.1667, 0.8333, 0.1102], ["Ga", 0.0, 0.0, 0.1102], ["Ga", 0.1667, 0.3333, 0.1102], ["Ga", 0.3333, 0.6667, 0.1102], ["Ga", 0.3333, 0.1667, 0.1102], ["Ga", 0.5, 0.5, 0.1102], ["Ga", 0.6667, 0.8333, 0.1102], ["Ga", 0.5, 0.0, 0.1102], ["Ga", 0.6667, 0.3333, 0.1102], ["Ga", 0.8333, 0.6667, 0.1102], ["Ga", 0.8333, 0.1667, 0.1102], ["N", 0.1667, 0.6667, 0.1238], ["N", 0.3333, 1.0, 0.1238], ["N", 0.1667, 0.1667, 0.1238], ["N", 0.3333, 0.5, 0.1238], ["N", 0.5, 0.8333, 0.1238], ["N", 0.5, 0.3333, 0.1238], ["N", 0.6667, 0.6667, 0.1238], ["N", 0.8333, 1.0, 0.1238], ["N", 0.6667, 0.1667, 0.1238], ["N", 0.8333, 0.5, 0.1238], ["N", 0.0, 0.8333, 0.1238], ["N", 1.0, 0.3333, 0.1238], ["Ga", 0.1667, 0.6667, 0.1653], ["Ga", 0.3333, 1.0, 0.1653], ["Ga", 0.1667, 0.1667, 0.1653], ["Ga", 0.3333, 0.5, 0.1653], ["Ga", 0.5, 0.8333, 0.1653], ["Ga", 0.5, 0.3333, 0.1653], ["Ga", 0.6667, 0.6667, 0.1653], ["Ga", 0.8333, 1.0, 0.1653], ["Ga", 0.6667, 0.1667, 0.1653], ["Ga", 0.8333, 0.5, 0.1653], ["Ga", 0.0, 0.8333, 0.1653], ["Ga", 1.0, 0.3333, 0.1653], ["N", 0.0, 0.5, 0.1789], ["N", 0.1667, 0.8333, 0.1789], ["N", 0.0, 0.0, 0.1789], ["N", 0.1667, 0.3333, 0.1789], ["N", 0.3333, 0.6667, 0.1789], ["N", 0.3333, 0.1667, 0.1789], ["N", 0.5, 0.5, 0.1789], ["N", 0.6667, 0.8333, 0.1789], ["N", 0.5, 0.0, 0.1789], ["N", 0.6667, 0.3333, 0.1789], ["N", 0.8333, 0.6667, 0.1789], ["N", 0.8333, 0.1667, 0.1789], ["Ga", 0.0, 0.5, 0.2204], ["Ga", 0.1667, 0.8333, 0.2204], ["Ga", 0.0, 0.0, 0.2204], ["Ga", 0.1667, 0.3333, 0.2204], ["Ga", 0.3333, 0.6667, 0.2204], ["Ga", 0.3333, 0.1667, 0.2204], ["Ga", 0.5, 0.5, 0.2204], ["Ga", 0.6667, 0.8333, 0.2204], ["Ga", 0.5, 0.0, 0.2204], ["Ga", 0.6667, 0.3333, 0.2204], ["Ga", 0.8333, 0.6667, 0.2204], ["Ga", 0.8333, 0.1667, 0.2204], ["N", 0.1667, 0.6667, 0.234], ["N", 0.3333, 1.0, 0.234], ["N", 0.1667, 0.1667, 0.234], ["N", 0.3333, 0.5, 0.234], ["N", 0.5, 0.8333, 0.234], ["N", 0.5, 0.3333, 0.234], ["N", 0.6667, 0.6667, 0.234], ["N", 0.8333, 1.0, 0.234], ["N", 0.6667, 0.1667, 0.234], ["N", 0.8333, 0.5, 0.234], ["N", 0.0, 0.8333, 0.234], ["N", 1.0, 0.3333, 0.234], ["H", 0.3333, 1.0, 0.2556], ["H", 0.1667, 0.1667, 0.2556], ["H", 0.3333, 0.5, 0.2556], ["H", 0.5, 0.8333, 0.2556], ["H", 0.6667, 0.6667, 0.2556], ["H", 0.6667, 0.1667, 0.2556], ["H", 0.8333, 0.5, 0.2556], ["H", 0.0, 0.8333, 0.2556], ["H", 1.0, 0.3333, 0.2556], ["Sc", 0.5049, 0.684, 0.662], ["O", 0.5228, 0.9932, 0.8469], ["Sc", 0.7123, 0.4622, 0.8751], ["O", 0.0803, 0.6043, 0.8122], ["Sc", 0.9943, 0.5809, 0.7719], ["O", 0.3361, 0.5136, 0.6804], ["O", 0.9028, 0.6757, 0.7931], ["O", 0.3756, 0.0007, 0.9076], ["O", 0.1292, 0.191, 0.8502], ["O", 0.0936, 0.1818, 0.7523], ["O", 0.8272, 0.1614, 0.9571], ["O", 0.992, 0.9964, 0.6341], ["In", 0.1732, 0.5629, 0.7237], ["O", 0.3708, 0.4529, 0.8637], ["O", 0.1742, 0.1646, 0.6899], ["In", 0.4776, 0.6346, 0.8893], ["Sc", 0.1402, 0.8227, 0.7187], ["In", 0.5002, 0.1678, 0.9348], ["O", 0.832, 0.9886, 0.6961], ["In", 0.3435, 0.3292, 0.9346], ["O", 0.1651, 0.8327, 0.6359], ["O", 0.631, 0.7737, 0.7964], ["O", 0.1002, 0.4569, 0.8554], ["O", 0.177, 0.181, 0.9062], ["O", 0.4828, 0.3471, 0.6875], ["In", 0.0035, 0.8416, 0.9455], ["O", 0.645, 0.3372, 0.6321], ["In", 0.3335, 0.836, 0.9382], ["O", 0.0396, 0.3801, 0.6973], ["O", 0.6838, 0.3353, 0.9581], ["O", 0.0016, 0.9146, 0.8496], ["O", 0.8411, 0.9902, 0.9102], ["In", 0.9151, 0.4015, 0.8313], ["In", 0.3531, 0.1695, 0.7127], ["O", 0.5182, 0.0049, 0.9588], ["O", 0.8119, 0.4859, 0.6799], ["In", 0.0368, 0.6675, 0.8878], ["O", 0.0006, 0.8179, 0.6853], ["O", 0.0016, 0.4865, 0.9619], ["O", 0.1851, 0.9202, 0.7963], ["In", 0.541, 0.5027, 0.7216], ["O", 0.4998, 0.508, 0.6351], ["O", 0.4827, 0.0021, 0.6342], ["O", 0.5202, 0.8588, 0.6828], ["In", 0.5324, 0.1714, 0.8317], ["O", 0.1733, 0.8385, 0.9622], ["O", 0.6565, 0.179, 0.6955], ["In", 0.011, 0.1872, 0.7118], ["O", 0.4176, 0.7202, 0.8547], ["O", 0.3154, 0.4809, 0.9133], ["O", 0.2995, 0.442, 0.8046], ["In", 0.0047, 0.1536, 0.9337], ["O", 0.2076, 0.7426, 0.7502], ["In", 0.3515, 0.3231, 0.8315], ["O", 0.5195, 0.9251, 0.7457], ["O", 0.2674, 0.0108, 0.7429], ["In", 0.8002, 0.7715, 0.779], ["O", 0.3395, 0.6847, 0.6366], ["Sc", 0.3516, 0.9228, 0.7741], ["Sc", 0.647, 0.0108, 0.7137], ["In", 0.9858, 0.6543, 0.6585], ["O", 0.6743, 0.6363, 0.8948], ["O", 0.0103, 0.509, 0.6343], ["O", 0.2953, 0.9781, 0.688], ["O", 0.3537, 0.1516, 0.8516], ["Sc", 0.9154, 0.2544, 0.7732], ["Sc", 0.5721, 0.8581, 0.8286], ["O", 0.674, 0.8094, 0.9624], ["In", 0.8353, 0.8417, 0.8812], ["O", 0.3672, 0.566, 0.7388], ["O", 0.5152, 0.4851, 0.9598], ["O", 0.1718, 0.3269, 0.9606], ["O", 0.6721, 0.7094, 0.7419], ["In", 0.1569, 0.4934, 0.6592], ["O", 0.8924, 0.6024, 0.8551], ["In", 0.257, 0.3812, 0.7633], ["Sc", 0.815, 0.3846, 0.7132], ["Sc", 0.941, 0.0562, 0.8302], ["O", 0.1784, 0.6858, 0.6861], ["O", 0.3908, 0.7793, 0.7983], ["O", 0.9065, 0.2108, 0.815], ["Sc", 0.1065, 0.0046, 0.7678], ["O", 0.1622, 0.3371, 0.6346], ["O", 0.9442, 0.9766, 0.7927], ["In", 0.1513, 0.9982, 0.6589], ["O", 0.9788, 0.851, 0.7414], ["In", 0.4963, 0.7427, 0.7629], ["O", 0.6774, 0.4195, 0.7363], ["O", 0.7215, 0.3141, 0.8529], ["In", 0.6695, 0.9474, 0.9361], ["O", 0.8299, 0.3784, 0.7844], ["O", 0.1934, 0.8303, 0.8601], ["O", 0.8383, 0.6591, 0.9614], ["In", 0.6441, 0.1774, 0.6529], ["O", 0.4053, 0.3255, 0.7476], ["O", 0.6562, 0.8179, 0.6334], ["Sc", 0.178, 0.0423, 0.8734], ["O", 0.5439, 0.3633, 0.814], ["O", 0.8073, 0.1542, 0.6352], ["In", 0.1784, 0.5099, 0.9386], ["In", 0.8275, 0.7953, 0.7084], ["O", 0.8296, 0.1756, 0.7353], ["O", 0.6482, 0.6439, 0.686], ["In", 0.6071, 0.327, 0.7747], ["Sc", 0.8625, 0.3558, 0.9361], ["O", 0.3295, 0.6751, 0.9626], ["Sc", 0.6622, 0.4962, 0.6572], ["O", 0.4999, 0.827, 0.9081], ["O", 0.0105, 0.8395, 0.9026], ["O", 0.5423, 0.3488, 0.9104], ["Sc", 0.3501, 0.8542, 0.6625], ["O", 0.8348, 0.4926, 0.9099], ["O", 0.3113, 0.166, 0.6352], ["O", 0.3486, 0.1733, 0.9599], ["O", 0.0133, 0.3335, 0.9129], ["O", 0.5109, 0.1177, 0.788], ["In", 0.8194, 0.9876, 0.6516], ["In", 0.2565, 0.5903, 0.8244], ["Sc", 0.3832, 0.8754, 0.8755], ["Sc", 0.0516, 0.7789, 0.8254], ["O", 0.7533, 0.9125, 0.8488], ["O", 0.0884, 0.4339, 0.7626], ["O", 0.973, 0.5646, 0.7293], ["Sc", 0.6805, 0.5233, 0.9362], ["In", 0.3226, 0.3352, 0.6589], ["O", 0.1976, 0.6742, 0.91], ["Sc", 0.1685, 0.349, 0.879], ["O", 0.8205, 0.6482, 0.6339], ["O", 0.0101, 0.0122, 0.9628]]}, "definitions": "The barrier for holes is the channel's valence edge less the insulator's, and that for electrons is the insulator's conduction edge less the channel's. By our own rule, the glass's valence edge passes over one filled level for every 20 anions, which in oxides usually puts it 0.2 to 0.7 eV under the highest, and with nitrogen can put it further. Its conduction edge passes over up to as many empty levels that are spread over fewer than ten atoms.", "run_times": ["r²SCAN and HSE06 on the channel's crystal (4 atoms): 11 s on 16 vCPUs (Intel Xeon).", "melt, quench and vibrations of the glass with PET-MAD, 6 runs (115 atoms): 2,616 to 2,950 s each on 4 vCPUs (AMD EPYC).", "r²SCAN relaxation of the glass in the DFT code, 6 runs (115 atoms): 189 to 421 s each on 16 vCPUs (AMD EPYC, Intel Xeon).", "levels of the glass in the DFT code, once with HSE06 and twice with dielectric-dependent PBE0, 6 runs (115 atoms): 357 to 938 s each on 16 vCPUs (AMD EPYC, Intel Xeon).", "melt and quench of the insulator on the channel with PET-MAD, 10 runs (297 atoms): 809 to 1,800 s each on 16 vCPUs (AMD EPYC, Intel Xeon).", "r²SCAN relaxation of the stack in the DFT code, 10 runs (387 atoms): 400 to 753 s each on 16 vCPUs (AMD EPYC, Intel Xeon)."]}